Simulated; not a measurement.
{"formula": "Hf3Co2Pd2As4", "space_group": "Pm", "property": "orbital make-up of the electronic states", "method": {"name": "r²SCAN, with Löwdin's projections of the states", "program": "our DFT code", "known_error": "In our tests on 61 crystals, our DFT code and VASP agreed within 0.05 eV on a centre and 1 point on a share nine times in ten, but another choice of orbitals often changes a share by 10 to 60% of itself, and typically moves a centre by 0.1 eV, or by 0.3 for an early metal's d and 0.7 for a metal's p."}, "notes": ["Our DFT code projects the states on free atoms' orbitals, made orthogonal by Löwdin's method, and our own script averages over energy, so counts and shares are approximate.", "A shell's centre is the mean energy of the middle 80% of its filled states, over all its element's atoms, and its marks are the means around their 10% and 90% points. Its count includes its share of the bonds, so a formally empty shell has one too.", "Energies are from the Fermi level, and states are counted down to −12 eV, or −17 for Hf 5d, As 4s and As 4p. A shell may have gaps between its marks, so its centre is a mean and needn't be a level. Weight in a distant band can pull a mark far out, and the centre too.", "Densities of states are of both spins, and are converged to about 5%, except beside narrow peaks and in dips. Those at the Fermi level are averaged over about 0.1 eV, so beside a steep edge they take in its tail.", "The rest of the states lies in shells that aren't named, such as most elements' outer s, or in no orbital, as between the atoms. Most metals' empty p shells aren't projected on, so their neighbours' counts and shares take in part of that weight.", "These states are calculated without spin–orbit coupling, which would split Hf 5d.", "The remaining notes are on the crystal's structure and ground state.", "r²SCAN puts the magnetic metals Cr, Fe and Co too low in energy beside many of their compounds, so one that has been made can seem unstable, most of all where that element is among its competing phases.", "r²SCAN can give a metal moments that are too large, or that the real one lacks, and can choose the wrong order."], "caution": "The crystal's structure or ground state is in some doubt; see the notes after the results.", "structure": {"cell": {"a": 6.49, "b": 3.879, "c": 7.324, "beta": 92.03}, "sites": [["Hf", "1a", 0, 0, 0], ["Hf", "1a", 0.4872, 0, 0.8623], ["Hf", "1b", 0.5469, 0.5, 0.475], ["Co", "1a", 0.395, 0, 0.224], ["Co", "1b", 0.6498, 0.5, 0.1147], ["Pd", "1a", 0.8748, 0, 0.6077], ["Pd", "1b", 0.1803, 0.5, 0.7373], ["As", "1a", 0.263, 0, 0.5226], ["As", "1a", 0.7596, 0, 0.2812], ["As", "1b", 0.279, 0.5, 0.0875], ["As", "1b", 0.7711, 0.5, 0.8124]], "relaxed_in": "r²SCAN", "starting_structure": "a calculated one from the Open Quantum Materials Database"}, "values": {"filled_shells": {"Hf 5d": {"electrons_per_atom": 3.1, "centre_eV": -3.13, "lower_mark_eV": null, "upper_mark_eV": -0.6}, "Co 3d": {"electrons_per_atom": 7.9, "centre_eV": -2.03, "lower_mark_eV": -4.2, "upper_mark_eV": -0.7}, "Pd 4d": {"electrons_per_atom": 9.2, "centre_eV": -3.65, "lower_mark_eV": -5.5, "upper_mark_eV": -1.7}, "As 4s": {"electrons_per_atom": 1.5, "centre_eV": -12.22, "lower_mark_eV": -13.1, "upper_mark_eV": -7.9}, "As 4p": {"electrons_per_atom": 3.7, "centre_eV": -4.38, "lower_mark_eV": -6.5, "upper_mark_eV": -1.4}}, "states_at_the_fermi_level_per_eV_per_atom": 0.43, "mean_states_per_eV_per_atom_in_ranges_from_the_fermi_level": {"−1.5 to 0 eV": 0.7, "−0.3 to 0 eV": 0.33, "0 to 0.3 eV": 0.36, "0 to 1.5 eV": 0.44}, "shares_at_the_fermi_level_percent": {"Co 3d": 42, "Hf 5d": 29, "As 4p": 15, "Pd 4d": 8, "As 4s": 1, "the rest": 5}, "states_at_the_fermi_level_per_eV_per_atom_of_its_element": {"Hf 5d": 0.46, "Co 3d": 1.0, "Pd 4d": 0.18, "As 4s": 0.013, "As 4p": 0.17}}, "ground_state": {"method": "r²SCAN", "program": "our DFT code", "energy_above_hull_meV_per_atom": 35, "magnetic_order": "ferromagnetic", "kind_of_order_is_decided_in_this_method": false}, "notes_on_the_results": {"notes": ["Part of Hf 5d lies far down, among the s bands, which pull its lower mark down to −8.5 eV, so that isn't given as a value.", "Within 1.5 eV of the Fermi level the density of states, per eV and atom and averaged over about 0.1 eV, is highest (1.05) at −1.45 eV. Within 1.5 eV of the Fermi level it is lowest (0.25) at +0.30 eV.", "The remaining notes are on the crystal's structure and ground state.", "The magnetic order is undecided, since the lowest states are too close to rank with confidence."]}, "run_times": {"this_property": ["Our DFT code, r²SCAN single point with density of states (11 atoms, 270 k-points, 1,530-point k-mesh for the density of states, spin-polarised): 4.2 min on 16 vCPUs (AMD EPYC)."]}}